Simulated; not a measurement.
{"formula": "K3Na5Cl8", "space_group": "R-3m", "property": "band gap", "method": {"name": "HSE06, without phonons or spin–orbit coupling, but for the values that name the coupling", "program": "dft"}, "structure": {"cell": {"a": 8.215, "c": 20.339}, "sites": [["K", "9d", 0.5, 0, 0.5], ["Na", "3a", 0, 0, 0], ["Na", "3b", 0, 0, 0.5], ["Na", "9e", 0.5, 0, 0], ["Cl", "6c", 0, 0, 0.26], ["Cl", "18h", 0.1604, 0.8396, 0.5897]], "relaxed_in": "r²SCAN+rVV10", "starting_structure": "a calculated one from the Alexandria database"}, "values": {"band_gap_eV": 6.45, "gap_type": "direct", "valence_top_at": "Γ", "conduction_bottom_at": "Γ", "least_direct_gap_eV": 6.45, "band_gap_with_spin_orbit_eV": 6.42}, "ground_state": {"method": "r²SCAN+rVV10", "program": "dft", "energy_above_hull_meV_per_atom": 24, "band_gap_eV": 5.73, "magnetic_order": "none"}, "notes_on_the_results": {"notes": ["The gap with spin–orbit coupling is HSE06's, less the 0.03 eV that the coupling takes from the gap in r²SCAN on this structure."], "on_the_method": {"known_error": "In our tests on 19 halides to which it gave over 6 eV, HSE06 was 2 eV narrower than the measured gap on average."}}, "run_times": {"this_property": ["HSE06 single point with band energies (16 atoms, 16 k-points, bands at 2 k-points): 13 s on 16 vCPUs (Intel Xeon).", "r²SCAN single point, 2 runs (16 atoms): 6 s (3×3×3 k-mesh) and 11 s (100 k-points) on 4 vCPUs (Intel Xeon).", "r²SCAN single point with band energies (16 atoms, 3×3×3 k-mesh, bands at 35 k-points): 6 s on 16 vCPUs (Intel Xeon).", "r²SCAN single point with band energies (16 atoms, 3×3×3 k-mesh, bands at 3 k-points): 10 s on 4 vCPUs (Intel Xeon).", "r²SCAN+SOC single point with band energies (16 atoms, 3×3×3 k-mesh, with a search for the band edges over many further k-points): 13 s on 16 vCPUs (Intel Xeon).", "Together these used 10 vCPU-minutes.", "Of these, the runs added for a study of the band edges with spin–orbit coupling (methods run: r²SCAN, r²SCAN+SOC) used 6.9 vCPU-minutes.", "A calculation may also rest on runs that weren't added for it."]}}